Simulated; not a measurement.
{"formula": "NiRh4Al5", "space_group": "P4/mmm", "property": "relaxed structure and formation energy", "method": {"name": "r²SCAN", "program": "dft", "known_error": "On alloys and other crystals with few anions or none in our tests, it missed measured formation enthalpies by 0.05 eV per atom and volumes by 1.5% on average. Its competing phases and elements may have used any of our builds. Put on one zero, their energies agreed within 0.13 meV per atom in nine of ten, but about one magnetic run in fifty ended in another state."}, "notes": ["A learned potential took the relaxation's first steps, and DFT finished it. No distortion of lower symmetry was looked for, except any that an order of spins or orbitals brings, so the crystal may be unstable against one.", "The hull is built from a list of measured and predicted phases of these elements, in the same method. Most of those were relaxed by a learned potential and then loosely by DFT, which in a few left the potential's cell as it was.", "In our tests the cohesive energies of 22 transition metals missed by 0.4 eV per atom on average, and a compound carries its elements' errors in proportion.", "The states at the Fermi level are averaged over about 0.1 eV.", "A label such as Rh1 counts that element's sites, in the structure's order.", "The formation energy is relative to ferromagnetic fcc Ni, fcc Rh and fcc Al.", "Our list of phases has no other structure of this formula, so none was compared."], "structure": {"cell": {"a": 2.971, "c": 14.651}, "sites": [["Ni", "1a", 0, 0, 0], ["Rh", "2g", 0, 0, 0.1943], ["Rh", "2g", 0, 0, 0.3981], ["Al", "1d", 0.5, 0.5, 0.5], ["Al", "2h", 0.5, 0.5, 0.0925], ["Al", "2h", 0.5, 0.5, 0.2958]], "relaxed_in": "r²SCAN", "before_relaxation": {"source": "a calculated one from the Alexandria database", "space_group": "P4/mmm", "cell": {"a": 2.982, "c": 14.973}, "sites": [["Ni", "1a", 0, 0, 0], ["Rh", "2g", 0, 0, 0.1952], ["Rh", "2g", 0, 0, 0.3986], ["Al", "1d", 0.5, 0.5, 0.5], ["Al", "2h", 0.5, 0.5, 0.0929], ["Al", "2h", 0.5, 0.5, 0.2962]]}}, "values": {"formation_energy_eV_per_atom": -1.058, "energy_above_hull_meV_per_atom": 11, "cohesive_energy_eV_per_atom": 5.5, "band_gap_eV": 0.0, "states_at_fermi_level_per_eV_per_atom": 0.33, "unenhanced_sommerfeld_coefficient_mJ_per_K2_per_mol_of_atoms": 0.78, "density_g_per_cm3": 7.77, "volume_Å3_per_atom": 12.93, "magnetic_order": "none", "dimensions_of_bonding": 3, "is_polar": false, "nearest_neighbours_Å": {"Ni–Al": 2.5, "Rh–Al": 2.57}, "neighbours": {"Ni": "8 Al at 2.50 Å and 2 Rh at 2.85 Å", "Rh1": "8 Al (4 at 2.57 and 4 at 2.58 Å), 1 Ni at 2.85 Å and 5 Rh (4 at 2.97 and 1 at 2.99 Å)", "Rh2": "8 Al at 2.58 Å and 6 Rh (4 at 2.97 and 2 at 2.99 Å)", "Al1": "8 Rh at 2.58 Å and 6 Al (4 at 2.97 and 2 at 2.99 Å)", "Al2": "4 Ni at 2.50 Å, 4 Rh at 2.58 Å and 6 Al (1 at 2.71, 4 at 2.97 and 1 at 2.98 Å)", "Al3": "8 Rh (4 at 2.57 and 4 at 2.58 Å) and 6 Al (4 at 2.97, 1 at 2.98 and 1 at 2.99 Å)"}, "shortest_distances_of_other_pairs_Å": {"Ni–Ni": 2.97}, "lowest_mixture_of_other_formulas": [{"formula": "RhAl", "space_group": "Pm-3m", "share_of_atoms": 0.8, "formation_energy_eV_per_atom": -1.167, "structure_is_from": "the Materials Project"}, {"formula": "NiAl", "space_group": "Pm-3m", "share_of_atoms": 0.2, "formation_energy_eV_per_atom": -0.676, "structure_is_from": "the Materials Project"}], "energy_above_that_mixture_meV_per_atom": 11}, "notes_on_the_results": {"notes": ["The relaxed crystal is itself among the listed phases, one from Alexandria.", "No lower state came from starting with parallel or opposed spins. The first, coarse run had moments, which died in the relaxation."]}, "run_times": {"relaxation_and_ground_state": ["The learned potential PET-OMat, first guess at the structure, which DFT may not use (10 atoms): 7 s on 4 vCPUs (AMD EPYC).", "r²SCAN single point, 6 runs (10 atoms): from 9 s (64 k-points, spin-polarised) to 17 s (288 k-points, spin-polarised, light settings) on 4 vCPUs (AMD EPYC), summing to 80 s.", "r²SCAN single point, 4 runs (20 atoms, 144 k-points, spin-polarised, light settings): 10 to 14 s each on 16 vCPUs (AMD EPYC), summing to 45 s.", "r²SCAN relaxation, 2 runs (10 atoms, 324 k-points, spin-polarised, 5 steps): 12 to 13 s each on 16 vCPUs (AMD EPYC).", "r²SCAN single point with band energies (10 atoms, 507 k-points, bands at 175 k-points): 8 s on 16 vCPUs (AMD EPYC).", "Together these used 27 vCPU-minutes."]}}